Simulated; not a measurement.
{"material": "amorphous Al₈₉Si₁₁ oxynitride with 42% N", "family": "amorphous high-κ oxides", "design": {"base": "Al", "second": "Si", "second_percent": 11, "third": null, "third_percent": 0, "fourth": null, "fourth_percent": 0, "nitrogen": 42}, "nominal_atomic_percent": {"Al": 38.95, "N": 23.62, "O": 32.62, "Si": 4.81}, "method": "One cell of this glass, which learned potentials quenched from the melt and DFT then relaxed. One cell's values scatter about the glass's. Springs kept the hot anions from pairing. So fast a quench leaves more disorder than a real glass has, and the composition may really crystallise or unmix. VASP then calculated the cells in r²SCAN+rVV10 at one k-point, without spin. A cell counts as relaxed if no force is over 0.15 eV/Å. A learned potential proposes how the ions follow a strain or a field, and directions in which it slides are pinned. That can leave one cell's modulus a fifth too high. The moduli are Voigt's averages, an upper bound. Neighbours are counted within 1.32 times the cation's usual distance to its three nearest anions, and their means are over the cations. The mean bond length averages each kind of bond's median. The formation energy is from the elements' crystals and molecules, whose runs had their own cutoff and k-meshes, with no correction. The electrons' responses are plain r²SCAN's. The spectrum is of independent electrons on a finer mesh, with the empty bands raised by HSE06's shift. Tauc's line is fitted where α is 30,000 to 200,000 per cm, and no gap is given where it ends well below the cells' lowest transitions. The index is at 633 nm, from ε∞ in a finite field, with that spectrum's dispersion.", "check_against_measurements": {"summary": "Against measurements on dense films and bulk glasses of oxides and oxynitrides, this method's mean error, and its root-mean-square error in a change, were: density 1% low and 5% (45 cases); Young's modulus 18% low and 21% (29 cases); index 1% high and 3% (34 cases); dielectric constant κ 3% low and 37% (76 cases); Tauc gap 13% low and 23% (31 cases, and 1 with no value). Over amorphous materials of all sorts, they were 1% high and 2% for 50 bond lengths, and 1% high and 13% for 53 coordination numbers. No formation energy or thermal conductivity was compared.", "properties": {"density": {"bar": "met", "least_change_taken_as_resolved": "12%"}, "Young's modulus": {"bar": "missed, with an error in a change of 21% (23% among films), against a bar of 11% and 64% for predicting no change", "least_change_taken_as_resolved": "26%"}, "refractive index": {"bar": "missed, with an error in a change of 4.1% among films, against a bar of 3.5% and 19% for predicting no change", "least_change_taken_as_resolved": "7%"}, "dielectric constant κ": {"bar": "missed, with an error in a change of 37% (45% among films), against a bar of 15% and 90% for predicting no change", "least_change_taken_as_resolved": "57%"}, "Tauc gap": {"bar": "missed, with an error in a change of 23%, against a bar of 9% and 39% for predicting no change", "least_change_taken_as_resolved": "26%"}, "mean bond length": {"bar": "missed, with an error in a change of 2.7% among films, against a bar of 2% and 22% for predicting no change", "least_change_taken_as_resolved": "4%"}, "mean coordination number": {"bar": "missed, with an error in a change of 13% (15% among films), against a bar of 10% and 69% for predicting no change", "least_change_taken_as_resolved": "17%"}}}, "atoms_in_the_cell": {"Al": 40, "N": 24, "O": 34, "Si": 5}, "density_g_per_cm3": 3.019, "youngs_modulus_gpa": 187.878, "mean_coordination": 4.156, "mean_bond_length_angstrom": 1.824, "formation_energy_ev_per_atom": -2.338, "static_dielectric_constant": 8.265, "refractive_index": 1.832, "tauc_gap_ev": 4.435, "bulk_modulus_gpa": 129.666, "shear_modulus_gpa": 74.643, "electronic_dielectric_constant": 3.278, "hse06_gap_between_levels_at_gamma_ev": 4.001, "failures": [], "structure_from_the_learned_potential": {"cubic_cell_side_angstrom": 10.493, "positions_angstrom": {"Al": [[7.513, 1.751, 1.125], [1.138, 9.752, 0.752], [10.137, 4.361, 5.049], [6.337, 4.511, 1.076], [5.522, 2.73, 9.371], [7.9, 3.973, 7.005], [6.309, 1.121, 6.219], [7.421, 7.784, 3.021], [2.388, 2.401, 5.859], [4.759, 5.68, 8.917], [4.836, 5.833, 3.174], [9.451, 10.407, 9.924], [2.271, 1.217, 2.907], [6.748, 0.37, 3.265], [9.401, 1.563, 6.58], [2.164, 5.043, 4.385], [1.692, 6.814, 8.24], [7.915, 5.717, 9.946], [4.143, 1.006, 8.003], [3.269, 7.867, 3.261], [4.217, 0.038, 4.898], [8.641, 2.903, 9.538], [9.701, 1.836, 3.507], [6.452, 7.918, 5.42], [2.695, 6.838, 0.361], [1.281, 10.294, 8.208], [7.94, 9.553, 7.75], [3.495, 8.798, 9.39], [0.869, 10.293, 5.146], [5.094, 3.687, 6.438], [8.652, 6.416, 7.215], [10.34, 8.308, 7.122], [4.268, 0.556, 0.983], [8.743, 9.617, 5.102], [6.527, 9.706, 0.316], [0.214, 7.51, 3.87], [7.077, 4.792, 4.115], [2.912, 2.844, 9.501], [4.814, 2.708, 3.582], [5.433, 7.474, 0.667]], "N": [[6.021, 5.905, 10.303], [2.444, 0.775, 4.772], [9.24, 7.177, 2.607], [6.48, 6.552, 4.03], [6.177, 0.565, 1.493], [1.618, 3.475, 0.14], [0.187, 4.891, 1.635], [9.818, 9.404, 0.924], [7.866, 8.002, 6.718], [5.654, 1.272, 4.439], [3.501, 6.954, 9.138], [7.995, 0.331, 6.379], [10.406, 8.652, 5.341], [7.155, 8.221, 1.266], [4.204, 1.54, 9.875], [5.672, 2.351, 7.544], [4.838, 9.17, 0.031], [0.766, 2.251, 2.681], [3.584, 6.236, 4.467], [4.021, 6.861, 1.792], [6.935, 3.13, 10.473], [8.792, 2.671, 7.81], [5.734, 4.193, 2.845], [7.26, 9.235, 4.114]], "O": [[0.762, 0.334, 9.783], [3.842, 1.879, 2.375], [10.316, 6.661, 7.697], [1.423, 8.553, 7.83], [4.243, 9.154, 3.864], [4.919, 7.763, 6.289], [6.684, 3.951, 5.638], [8.092, 1.665, 2.809], [4.757, 5.324, 7.046], [1.584, 8.149, 3.039], [7.98, 5.211, 1.315], [4.245, 4.049, 9.33], [8.956, 1.52, 0.085], [2.409, 6.318, 6.712], [2.098, 8.47, 0.078], [8.803, 4.563, 3.6], [9.922, 0.254, 4.2], [1.267, 6.034, 9.892], [2.784, 2.273, 7.63], [9.544, 2.636, 5.121], [2.481, 0.054, 1.592], [8.978, 7.08, 10.171], [1.367, 3.786, 5.443], [7.568, 10.044, 9.423], [0.532, 5.812, 4.338], [4.86, 0.073, 6.595], [3.046, 10.175, 8.379], [0.567, 0.699, 6.743], [3.917, 3.259, 5.165], [9.489, 4.464, 9.78], [8.924, 5.114, 6.068], [2.532, 4.303, 2.809], [9.663, 9.569, 8.239], [7.611, 5.343, 8.182]], "Si": [[1.357, 3.612, 1.895], [9.265, 5.464, 2.3], [8.907, 8.02, 1.0], [3.905, 6.521, 6.142], [0.457, 4.73, 10.446]]}}, "structure_relaxed_by_dft": {"cubic_cell_side_angstrom": 10.492, "positions_angstrom": {"Al": [[7.509, 1.76, 1.129], [1.139, 9.749, 0.751], [10.135, 4.363, 5.05], [6.327, 4.517, 1.076], [5.516, 2.732, 9.371], [7.905, 3.964, 6.993], [6.316, 1.122, 6.221], [7.417, 7.781, 3.025], [2.384, 2.403, 5.865], [4.762, 5.682, 8.919], [4.841, 5.838, 3.176], [9.455, 10.409, 9.921], [2.275, 1.206, 2.905], [6.746, 0.373, 3.267], [9.41, 1.56, 6.576], [2.159, 5.048, 4.398], [1.692, 6.817, 8.231], [7.918, 5.704, 9.951], [4.144, 1.004, 8.007], [3.261, 7.868, 3.252], [4.222, 0.037, 4.9], [8.644, 2.901, 9.534], [9.704, 1.844, 3.506], [6.459, 7.92, 5.431], [2.701, 6.841, 0.351], [1.275, 10.291, 8.202], [7.941, 9.553, 7.75], [3.493, 8.801, 9.382], [0.877, 10.291, 5.149], [5.093, 3.683, 6.441], [8.651, 6.404, 7.229], [10.328, 8.304, 7.118], [4.267, 0.554, 0.976], [8.749, 9.625, 5.087], [6.525, 9.712, 0.32], [0.207, 7.512, 3.868], [7.08, 4.788, 4.116], [2.905, 2.843, 9.493], [4.81, 2.706, 3.587], [5.432, 7.481, 0.665]], "N": [[6.025, 5.916, 10.3], [2.449, 0.778, 4.773], [9.233, 7.178, 2.613], [6.48, 6.55, 4.037], [6.172, 0.572, 1.496], [1.614, 3.478, 0.136], [0.179, 4.891, 1.627], [9.822, 9.4, 0.925], [7.879, 7.997, 6.728], [5.655, 1.272, 4.446], [3.503, 6.961, 9.123], [8.002, 0.328, 6.374], [10.403, 8.652, 5.334], [7.151, 8.222, 1.267], [4.201, 1.543, 9.873], [5.675, 2.345, 7.548], [4.839, 9.172, 0.028], [0.77, 2.24, 2.67], [3.585, 6.243, 4.467], [4.017, 6.861, 1.789], [6.936, 3.138, 10.468], [8.812, 2.673, 7.806], [5.731, 4.194, 2.848], [7.254, 9.232, 4.118]], "O": [[0.764, 0.329, 9.782], [3.841, 1.876, 2.381], [10.318, 6.658, 7.705], [1.427, 8.554, 7.798], [4.232, 9.152, 3.865], [4.924, 7.76, 6.298], [6.682, 3.946, 5.637], [8.096, 1.666, 2.807], [4.76, 5.32, 7.05], [1.575, 8.148, 3.03], [7.974, 5.211, 1.317], [4.241, 4.054, 9.335], [8.948, 1.518, 0.084], [2.406, 6.298, 6.707], [2.094, 8.469, 0.064], [8.805, 4.558, 3.603], [9.931, 0.265, 4.207], [1.272, 6.039, 9.889], [2.782, 2.28, 7.633], [9.542, 2.64, 5.121], [2.488, 0.043, 1.589], [8.974, 7.075, 10.178], [1.361, 3.788, 5.447], [7.57, 10.034, 9.423], [0.527, 5.815, 4.336], [4.865, 0.076, 6.597], [3.042, 10.178, 8.38], [0.569, 0.699, 6.74], [3.916, 3.257, 5.167], [9.485, 4.463, 9.78], [8.924, 5.116, 6.07], [2.517, 4.303, 2.821], [9.668, 9.573, 8.236], [7.606, 5.323, 8.187]], "Si": [[1.352, 3.612, 1.893], [9.26, 5.466, 2.302], [8.904, 8.024, 1.002], [3.907, 6.518, 6.144], [0.459, 4.734, 10.442]]}}, "run_times": ["melt and quench on the learned potential PET-MAD-S 1.6 (with VASP's single points, to correct its pressure), 6 runs (103 to 105 atoms): 6,533 to 9,240 s each on 4 vCPUs (AMD EPYC).", "r²SCAN+rVV10 relaxation in VASP, 6 runs (103 to 105 atoms): 144 to 277 s each on 16 vCPUs (Intel Xeon).", "r²SCAN response to a field in VASP, 4 runs (103 to 105 atoms): 345 to 1,099 s each on 16 vCPUs (AMD EPYC, Intel Xeon).", "r²SCAN+rVV10 force constants in VASP, 4 runs (103 to 105 atoms): 366 to 883 s each on 16 vCPUs (AMD EPYC, Intel Xeon).", "r²SCAN+rVV10 elastic constants in VASP, 6 runs (103 to 105 atoms): 535 to 781 s each on 16 vCPUs (AMD EPYC, Intel Xeon).", "HSE06 levels in VASP, 4 runs (103 to 105 atoms): 96 to 277 s each on 16 vCPUs (AMD EPYC, Intel Xeon).", "r²SCAN optical spectrum in VASP, 4 runs (103 to 105 atoms): 264 to 604 s each on 16 vCPUs (AMD EPYC, Intel Xeon)."]}